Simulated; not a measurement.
{"formula": "CaSn", "space_group": "I4/mmm", "property": "plasma frequency and Fermi velocity", "method": {"name": "r²SCAN", "program": "The DFT code and BoltzTraP2 26.3.1", "known_error": "In our tests on 28 metals, its plasma frequencies missed the measured ones by 13% in the median and were mostly too high, most of all in the magnets Fe and FeSn, at 1.7 and 2.6 times the measured."}, "notes": ["BoltzTraP2 interpolated the bands from 11999 irreducible k-points. The sums over the Fermi surface are at 300 K, without spin–orbit coupling. The plasma frequency is Drude's, unscreened. All electrons are taken to have one mean free path λ, which isn't calculated. Correlations that make electrons heavier are left out."], "values": {"plasma_frequency_eV": 4.53, "rms_fermi_velocity_1e5_m_per_s": 8.27, "resistivity_times_mean_free_path_1e-16_ohm_m2": 20.8, "lowest_plasma_frequency_eV": 2.8, "highest_plasma_frequency_eV": 5.19, "resistivity_times_mean_free_path_along_best_axis_1e-16_ohm_m2": 16.0, "resistivity_times_mean_free_path_along_worst_axis_1e-16_ohm_m2": 51.5}, "structure": {"cell": {"a": 7.077, "c": 8.932}, "sites": [["Ca", "4d", 0, 0.5, 0.25], ["Ca", "4e", 0, 0, 0.2083], ["Sn", "8h", 0.2808, 0.2808, 0]], "relaxed_in": "r²SCAN", "starting_structure": "a calculated one from the Alexandria database"}, "ground_state": {"method": "r²SCAN", "program": "dft", "energy_above_hull_meV_per_atom": 43, "magnetic_order": "none"}, "notes_on_the_results": {"notes": ["The plasma frequency is 5.19 eV in the ab plane and 2.80 along c, with a root mean square of 4.53. On their own k-mesh, these sums have 0.32 states per eV and atom at the Fermi level.", "The resistivity times λ is 16.0 × 10⁻¹⁶ Ω m² in the ab plane and 51.5 along c, with a harmonic mean of 20.8.", "The remaining notes are on the crystal's structure and ground state.", "The crystal lies 43 meV per atom above another structure of this formula, one from the Materials Project in space group Cmcm."]}, "run_times": {"this_property": ["r²SCAN single point with band energies, 2 runs (8 atoms, 192 k-points): 13 s (bands at 40 k-points) and 24 s (bands at 102 k-points) on 4 vCPUs (Intel Xeon).", "r²SCAN single point with band energies, 16 runs (8 atoms, 192 k-points): from 10 s (bands at 244 k-points) to 48 s (bands at 2,400 k-points) on 16 vCPUs, summing to 6.2 min.", "BoltzTraP2, band interpolation and Boltzmann transport, 5 runs (8 atoms, 5 bands): from 7 s (244 irreducible k-points) to 20 s (1,470 irreducible k-points) on 4 vCPUs (Intel Xeon), summing to 57 s.", "BoltzTraP2, band interpolation and Boltzmann transport, 2 runs (8 atoms, 5 bands): 64 s (4,200 irreducible k-points) and 13 min (11,999 irreducible k-points) on 32 vCPUs.", "Together these used 9.4 vCPU-hours."]}}